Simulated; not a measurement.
{"formula": "PdCuGe", "space_group": "C2/m", "property": "optical response and colour of a metal", "method": {"name": "r²SCAN", "program": "dft", "known_error": "In our tests on 21 metals, its reflectance near 633 nm missed the measured one by 4 percentage points in the median, but by 19 to 28 in copper, TiN and AuAl₂, and in an earlier test by 38 in VN."}, "notes": ["The spectrum is that of independent particles, without local fields or spin–orbit coupling. The free electrons' damping isn't calculated, but taken as 0.1 eV. The transitions between bands are smeared by 0.1 eV, and their lifetimes, which would smooth peaks and dips, are left out.", "A reflectance is a flat surface's at normal incidence, and the colour is that of its mirror reflection in daylight. They and ε are means over polarisations. The film is free-standing and has that mean ε, and the sunlight is AM1.5G. The sphere is far smaller than the wavelength, and a value for a range is a mean over photon energy.", "r²SCAN puts the filled d bands of Cu too high, so any transitions from them begin too low, in a true metal by some tenths of an eV.", "The lowest plasmon is taken as the first energy at which ε₁ rises through zero with an ε₂ under 2, or under 5 if that zero is sharp. The strongest peak of energy loss can lie far higher. Over 8 eV ε₁ often grazes zero, so the plasmon can be many eV wide, and another zero could have counted. Its energy hasn't been tested against measurement."], "structure": {"cell": {"a": 8.718, "b": 3.107, "c": 6.574, "beta": 104.17}, "sites": [["Pd", "4i", 0.1691, 0, 0.1378], ["Cu", "4i", 0.3657, 0, 0.5409], ["Ge", "4i", 0.0893, 0, 0.7451]], "relaxed_in": "r²SCAN", "starting_structure": "a calculated one from the Alexandria database"}, "values": {"unscreened_plasma_energy_of_free_electrons_eV": 5.04, "least_unscreened_plasma_energy_over_polarisations_eV": 4.53, "polarisation_of_plasmon_and_onset": "in the direction in which the crystal conducts best", "lowest_plasmon_eV": 17.19, "interband_onset_eV": null, "reflectance_percent": {"450 nm": 55, "550 nm": 60, "633 nm": 62, "650 nm": 62}, "permittivity_at_633_nm": {"ε1": -7.4, "ε2": 21}, "interband_ε2": {"0.5 eV": 63, "0.75 eV": 46, "1 eV": 45, "1.25 eV": 39, "1.5 eV": 28, "2 eV": 20, "3 eV": 11, "5 eV": 8.0}, "plasmonic_quality_−ε1/ε2_at_633_nm": 0.35, "colour_CIELAB": {"L*": 82, "a*": 0, "b*": 4, "C*": 4}, "sunlight_absorbed_by_an_opaque_piece_percent": 36, "daylight_through_a_10_nm_film_percent": 23, "width_of_hyperbolic_range_eV": 0.0, "absorption_of_a_small_sphere_in_water_um2_per_um3": {"400 to 700 nm": 17, "700 to 1350 nm": 4.3}, "mean_interband_ε2_from_800_to_2500_nm": 44}, "ground_state": {"method": "r²SCAN", "program": "dft", "energy_above_hull_meV_per_atom": 76, "magnetic_order": "none"}, "notes_on_the_results": {"notes": ["The free electrons' plasma energy is 5.04 eV (5.7 nearly perpendicular to the bc plane, 4.9 along b and 4.5 at 6° from c). The plasmon is given for light polarised in the direction in which the crystal conducts best. With the transitions between bands, the lowest plasmon lies at 17.19 eV, where that polarisation's ε₁ rises through zero and ε₂, with the free electrons' part, is 0.99.", "Up to 8 eV, the mean ε₂ of the transitions between bands has a local peak of 63 at 0.5 eV. For light polarised in the direction in which the crystal conducts best, the ε₂ of the transitions between bands is already over 1 at 0.3 eV, the lowest energy that is looked at, so no onset is given. A clear window, in which it stays under 1 just above the plasmon, is looked for only where the plasmon lies under 5 eV.", "At 633 nm, by axis, ε is −13 + 23i along b, −8.2 + 20i nearly perpendicular to the ab plane and −0.83 + 21i at 6° from a. Depending on the polarisation, the reflectance runs from 55 to 68%, a contrast of 13 points.", "The absorption of a small sphere of it in water has no strong, clear peak between 0.5 and 5 eV, but rises to 59 μm² per μm³ by 5 eV. The sphere's plasmon needs ε₁ near −3.5 and a small ε₂.", "From 3.73 eV to 4.32 eV, ε₁ is negative for one polarisation and positive for another, and that is the widest of several such stretches. But to count as hyperbolic it has to be larger in size than ε₂ in both, and no such range is 0.05 eV wide. Within that stretch it comes nearest at 4.08 eV, where ε is −1.3 + 9.2i at 5° from a and 0.44 + 9.7i nearly perpendicular to the ab plane."]}, "run_times": {"this_property": ["r²SCAN single point with independent-particle optics (6 atoms, 768 k-points, 384-point k-mesh for the optics, 90 bands, k·p interpolation between the k-points): 81 s on 4 vCPUs (AMD EPYC)."]}}